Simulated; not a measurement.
{"material": "amorphous In₄₃Ge₂₂Sn₁₉Si₁₆ oxide", "nominal_atomic_percent": {"Ge": 7.9, "In": 15.44, "O": 64.09, "Si": 5.75, "Sn": 6.82}, "how_its_cells_were_made": "The learned potential PET-MAD-S 1.6 cooled 6 melts of about 103 atoms (starting temperature 3000 to 3600 K) at 66 to 78 K/ps, with its pressure corrected to DFT's, to 45% of their starting temperature, and then to 300 K in a few ps. VASP, in r²SCAN+rVV10 without spin, then relaxed each glass's atoms and volume at 0 K. Springs kept the hot anions from pairing. So fast a quench leaves more disorder than a real glass has, and the composition may really crystallise or unmix.", "cell": "Number 4 of 6. One cell's values scatter about the glass's.", "atoms_in_the_cell": {"Ge": 8, "In": 16, "O": 66, "Si": 6, "Sn": 7}, "structure": {"method": "A learned potential's quench, last relaxed in r²SCAN+rVV10 by our DFT code.", "cubic_cell_side_angstrom": 10.879, "positions_angstrom": {"Ge": [[8.96, 0.01, 9.35], [2.16, 7.67, 1.29], [10.75, 5.99, 2.85], [3.81, 10.19, 2.82], [8.75, 1.21, 2.58], [8.75, 8.43, 2.67], [0.96, 3.72, 1.31], [1.54, 7.92, 7.19]], "In": [[5.52, 7.65, 1.76], [3.02, 5.18, 3.4], [3.95, 0.19, 6.31], [7.46, 7.94, 10.26], [5.18, 2.49, 8.31], [4.17, 7.84, 9.31], [8.73, 5.21, 0.54], [4.83, 10.77, 10.23], [1.49, 2.66, 9.02], [6.72, 8.94, 7.34], [0.2, 4.6, 6.2], [6.62, 10.02, 4.45], [9.53, 7.5, 5.68], [10.75, 6.24, 9.29], [1.02, 2.23, 4.17], [6.9, 5.75, 7.21]], "O": [[2.08, 0.99, 5.57], [5.34, 9.26, 3.06], [3.08, 6.56, 4.96], [6.75, 3.87, 8.16], [6.09, 7.31, 8.67], [8.48, 1.76, 9.52], [6.66, 3.91, 4.5], [7.55, 9.85, 9.21], [9.33, 10.13, 2.56], [4.67, 5.8, 2.22], [0.23, 8.77, 6.18], [10.19, 3.18, 4.93], [5.59, 6.86, 6.07], [3.84, 3.51, 4.31], [9.17, 4.83, 9.29], [0.85, 4.25, 3.04], [10.75, 3.15, 7.74], [1.67, 6.63, 2.57], [9.69, 0.03, 7.75], [0.47, 6.4, 7.24], [7.51, 8.39, 1.5], [8.69, 2.96, 2.53], [0.93, 8.19, 8.88], [6.72, 6.09, 0.58], [10.82, 5.33, 1.02], [7.91, 10.24, 6.08], [5.31, 9.55, 6.0], [0.35, 2.82, 10.87], [2.06, 10.21, 3.28], [3.22, 7.09, 7.5], [8.93, 5.55, 2.83], [2.89, 6.81, 10.75], [10.22, 0.52, 5.4], [2.44, 9.5, 6.92], [10.61, 1.24, 2.7], [9.31, 7.13, 10.54], [5.49, 8.78, 10.76], [5.94, 1.68, 10.25], [3.52, 8.58, 1.79], [8.17, 1.94, 6.68], [5.33, 2.82, 1.97], [4.23, 4.79, 6.61], [7.97, 0.92, 0.98], [10.14, 10.29, 10.43], [8.23, 7.47, 7.23], [4.93, 0.39, 8.19], [7.35, 0.98, 3.73], [1.47, 0.31, 0.61], [3.12, 1.98, 10.38], [1.93, 3.69, 5.62], [10.35, 7.79, 2.66], [4.5, 0.55, 4.03], [4.83, 2.22, 6.04], [8.05, 8.26, 4.26], [3.15, 9.56, 9.79], [2.12, 2.27, 2.14], [8.68, 4.83, 6.31], [3.96, 0.38, 1.36], [2.56, 4.51, 1.04], [10.7, 6.1, 4.66], [1.72, 4.91, 9.4], [0.91, 8.74, 0.75], [1.23, 0.54, 8.48], [7.38, 3.59, 0.26], [3.17, 2.81, 7.69], [4.43, 4.73, 10.14]], "Si": [[7.42, 2.01, 10.82], [2.89, 5.14, 10.47], [8.92, 0.57, 6.37], [2.7, 1.38, 0.92], [3.51, 3.39, 6.08], [4.07, 6.36, 6.19]], "Sn": [[8.75, 3.38, 7.96], [0.43, 10.29, 2.12], [8.57, 4.04, 4.22], [1.2, 9.95, 9.85], [5.5, 2.4, 3.92], [5.58, 4.47, 0.95], [0.83, 10.73, 6.59]]}}, "density": {"method": "The volume that VASP's r²SCAN+rVV10 gave after the learned potential's quench.", "known_error": "It was 4% from the measured density (root mean square) in 45 oxide glasses and dense films.", "g_per_cm3": 5.77}, "thermal_conductivity": {"method": "Calculated by the harmonic theory of Allen and Feldman, in r²SCAN+rVV10 without spin, by our plane-wave PAW DFT code. That relaxed the cell's atoms again at its volume, to 0.003 eV/Å, and found its force constants by perturbation theory, at 500 eV and Γ. They were interpolated to 4×4×4 wavevectors, with the long-ranged forces of the Born charges. A mode's diffusivity sums its couplings to the others by the heat flux, and we gave that sum's delta function a Gaussian's standard deviation of 1.1 meV, which is four spacings of the lower half of the modes. The modes have Bose–Einstein statistics, and the structure is frozen at every temperature. Anharmonicity, the long free paths of sound waves, any electrons' heat and a film's interfaces are left out.", "known_error": "It usually reads low, and it failed its check on films. For about 55 bulk oxide glasses at room temperature, it gave a median 0.8 of the measured value, and 0.65 to 1.1 for eight in ten. About a quarter of those were measured as diffusivities, which we multiplied by our own heat capacities. For 19 oxide and nitride films the median was 0.8 too, but that range was 0.5 to 1.6, and it predicted the changes between one laboratory's films no better than assuming none. In–Zn and In–Ga–Zn oxides read 0.45 to 0.75, and no oxide of Hf or Zr could be checked. Other temperatures are nearly unchecked, and the cold values can be much lower still, as Si₃N₄'s was at 100 K.", "at_300_k_w_per_m_k": 0.699, "along_x_y_and_z_at_300_k_w_per_m_k": [0.715, 0.746, 0.636], "by_temperature_w_per_m_k": {"100 K": 0.394, "150 K": 0.517, "200 K": 0.601, "250 K": 0.659, "300 K": 0.699, "400 K": 0.75, "500 K": 0.778, "600 K": 0.795}}, "dielectric_response": {"method": "Perturbation theory in r²SCAN+rVV10 by our DFT code, on a shifted 2×2×2 mesh, with the ions' part from the harmonic modes at Γ. One soft mode can dominate that part in a cell.", "known_error": "These weren't themselves checked against measurements. In 356 oxide cells both constants were a median 2% above those of a method in VASP, whose static constant erred by about 25% against measured oxides. That one was 1.6 to 1.8 times too high for five of nine films with much La or Zr, and only 0.4 to 0.6 of the four highest measured constants, those of Nb₂O₅, SrTa₂O₆, LaLuO₃ and a bismuth borate.", "electronic_dielectric_constant": 3.87, "static_dielectric_constant": 12.4, "mean_born_charges_e": {"Ge": 3.66, "In": 3.36, "O": -1.98, "Si": 3.33, "Sn": 3.98}}, "run_times": ["r²SCAN+rVV10 relaxation, perturbation theory with a field and Allen–Feldman sums in our DFT code (103 atoms): 827 s on 16 vCPUs (AMD EPYC)."]}